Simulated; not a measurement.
{"formula": "BeO", "space_group": "P6_3mc", "property": "the optical frequencies, with the atoms that move in each", "method": {"name": "lattice dynamics at Γ, starting from the crystal as relaxed in r²SCAN", "program": "our DFT code", "run_in": "r²SCAN", "as_run": ["Our DFT code calculated the vibrations at Γ by perturbation theory in r²SCAN, for the relaxed crystal."], "in_general": "The harmonic frequencies at the zone centre of the primitive cell are calculated in the ground state's own method and magnetic order, for a metal or an insulator. They leave out the longitudinal shift, anharmonicity and the rest of the zone, so they can't show that a crystal is stable. Against 15 or more crystals' measurements, r²SCAN's and HSE06's highest frequency was typically 2 or 3% off, more if soft. Our DFT code gives the force constants, or VASP the forces on displaced atoms, from which our own scripts take them. The scripts impose the crystal's symmetry and the acoustic sum rule, and find the modes."}, "notes": ["Our DFT code calculated the vibrations at Γ by perturbation theory in r²SCAN, for the relaxed crystal."], "structure": {"cell": {"a": 2.69, "c": 4.37}, "sites": [["Be", "2b", "1/3", "2/3", 0], ["O", "2b", "1/3", "2/3", 0.3777]], "relaxed_in": "r²SCAN", "starting_structure": "a measured one from the Crystallography Open Database"}, "values": {"lowest_optical_vibration_at_Γ_in_cm⁻¹": 340, "highest_vibration_at_Γ_without_the_longitudinal_shift_in_cm⁻¹": 897}, "notes_on_the_results": {"notes": ["Optical vibrations at Γ in cm⁻¹, each with the element that has the largest share of its kinetic energy: 340 (×2, 67% O), 695 (64% Be), 695 (×2, 67% Be), 723 (93% O), 736 (×2, 64% Be), 897 (93% Be). In a polar crystal these are the transverse frequencies.", "Each element's frequency in cm⁻¹, if one of its atoms moved in every primitive cell, all in step, with the other atoms held, as a root mean square over sites and directions: Be 647 and O 513. That leaves out the forces between an atom and its own copies, the nearest 2.7 Å away, so an atom that moved alone could be far faster. The root mean square of all the frequencies at Γ, with the three acoustic ones as zero, is 584 cm⁻¹."]}, "run_times": {"this_calculation": ["Our DFT code, r²SCAN DFPT Γ-point phonons with their ground state (4 atoms, 486 k-points): 6 s on 4 vCPUs (Intel Xeon)."]}}